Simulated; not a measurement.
{"formula": "V4Rh3Ir", "space_group": "Pmc2_1", "property": "Bader charges", "method": {"name": "r²SCAN, with Bader's analysis of the density", "program": "our DFT code", "known_error": "In our tests on over 100 crystals, our DFT code's and VASP's mean charges of an element differed by 0.01 e in the median, and by about 0.3 e at most, in perchlorates, where our DFT code's match a calculation with all the electrons."}, "notes": ["Sites are numbered by element in the order of the structure's list, and are given only where an element's atoms differ by 0.05 e or more.", "A Bader charge is not an oxidation state: in a salt it's usually smaller, and in an alloy it also counts how the atoms share the space.", "Our own script averages the atoms' charges, and gives any maximum of the density on a bond between two like atoms of a non-metal or metalloid to those atoms.", "Electrons between the atoms, as in an electride, count as an atom's unless the density has a maximum there.", "The values leave out spin–orbit coupling."], "caution": "The crystal's structure or ground state is in some doubt; see the notes after the results.", "structure": {"cell": {"a": 5.605, "b": 4.422, "c": 8.696}, "sites": [["V", "4c", 0.2502, 0.0723, 0], ["V", "4c", 0.2502, 0.4232, 0.2034], ["Rh", "2a", 0, 0.0803, 0.7443], ["Rh", "2a", 0, 0.4231, 0.4595], ["Rh", "2b", 0.5, 0.4238, 0.4587], ["Ir", "2b", 0.5, 0.0783, 0.7426]], "relaxed_in": "r²SCAN", "starting_structure": "a calculated one from the Alexandria database"}, "values": {"mean_charges_e": {"V": 1.1, "Rh": -0.99, "Ir": -1.42}, "charges_of_unlike_sites_e": {"Rh1": -0.99, "Rh2": -1.06, "Rh3": -0.94}, "mean_basin_volumes_Å3": {"V": 9.3, "Rh": 17.0, "Ir": 19.3}}, "ground_state": {"method": "r²SCAN", "program": "our DFT code", "energy_above_hull_meV_per_atom": 5, "magnetic_order": "antiferromagnetic"}, "notes_on_the_results": {"notes": ["The remaining notes are on the crystal's structure and ground state.", "The crystal's relaxation began in space group Pmma with 16 atoms in the primitive cell, and didn't keep that symmetry.", "DFT often gives a metal weak moments that the real one lacks, so this one's may not be real.", "Against the structure on which the magnetic orders were first compared, the lowest one's relaxation shifts atoms by up to 0.39 Å."]}, "run_times": {"this_property": ["Our DFT code, r²SCAN single point with Bader charges (32 atoms, 240 k-points, spin-polarised): 5.0 min on 16 vCPUs (Intel Xeon)."]}}